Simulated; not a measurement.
{"formula": "K3Pu2TiS6", "space_group": "C2/m", "property": "electric field gradients and quadrupole couplings", "method": {"name": "r²SCAN", "program": "dft", "known_error": "In our tests on 74 crystals, none a known magnet or with a U, 83 quadrupole couplings lay typically 10% from the measured ones, but small ones can be far off, and in four salts with nearly degenerate d orbitals Fe's Mössbauer splittings were mostly 1.6 to 3 times too large."}, "notes": ["The gradients are for atoms at rest. Vzz is the tensor's principal value of largest size. A coupling is the size of eQVzz/h, for the isotope's tabulated quadrupole moment Q (Stone, IAEA, INDC(NDS)-0833, 2021). A site's number counts its element's sites in the structure's order.", "Spin–orbit coupling is left out, which can move the gradients at and beside Pu. In our tests it moved some heavy elements' by next to nothing, and Bi's in Bi₂Se₃ by over half.", "The remaining notes are on the crystal's structure and ground state.", "A partly filled 5f shell has several states in r²SCAN, and a calculation can end in one that is up to 0.1 eV per atom above the lowest, with another gap and another ranking of the magnetic orders.", "r²SCAN puts the filled 5f levels of plutonium too high and the empty ones too low, so the real gap may be much wider than r²SCAN's.", "The ground state's two gaps alone don't show whether spin–orbit coupling has inverted the bands.", "With spin–orbit coupling a gap in r²SCAN is usually too narrow, unless the bands are inverted, so it needn't be nearer the real one than the gap without.", "r²SCAN can choose the wrong magnetic order, or give one to a crystal that really has none."], "caution": "The crystal's structure or ground state is in some doubt; see the notes after the results.", "structure": {"cell": {"a": 6.924, "b": 12.059, "c": 7.65, "beta": 107.89}, "sites": [["K", "2a", 0, 0, 0], ["K", "4g", 0, 0.3308, 0], ["Pu", "4h", 0, 0.1654, 0.5], ["Ti", "2d", 0, 0.5, 0.5], ["S", "4i", 0.2547, 0, 0.7], ["S", "8j", 0.2196, 0.3458, 0.6972]], "relaxed_in": "r²SCAN", "starting_structure": "a calculated one from the Alexandria database"}, "values": {"sites": {"K1": {"Vzz_1e21_V_per_m2": -2.39, "asymmetry": 0.21, "isotope": "39K", "quadrupole_coupling_size_MHz": 3.49, "highest_NQR_line_MHz": 1.76}, "K2": {"Vzz_1e21_V_per_m2": -2.21, "asymmetry": 0.13, "isotope": "39K", "quadrupole_coupling_size_MHz": 3.23, "highest_NQR_line_MHz": 1.62}, "Pu": {"Vzz_1e21_V_per_m2": null}, "Ti": {"Vzz_1e21_V_per_m2": 5.48, "asymmetry": 0.25, "Vzz_axis": "towards a neighbouring S", "isotope": "49Ti", "quadrupole_coupling_size_MHz": 32.7, "highest_NQR_line_MHz": 6.96}, "S1": {"Vzz_1e21_V_per_m2": 3.23, "asymmetry": 0.4, "isotope": "33S", "quadrupole_coupling_size_MHz": 5.43, "highest_NQR_line_MHz": 2.78}, "S2": {"Vzz_1e21_V_per_m2": 3.22, "asymmetry": 0.4, "isotope": "33S", "quadrupole_coupling_size_MHz": 5.41, "highest_NQR_line_MHz": 2.77}}}, "ground_state": {"method": "r²SCAN", "program": "dft", "energy_above_hull_meV_per_atom": 39, "magnetic_order": "ferromagnetic", "kind_of_order_is_decided_in_this_method": false}, "notes_on_the_results": {"notes": ["In 10²¹ V/m², Vzz comes out as +16.7 (asymmetry 0.68) at Pu. That isn't given as a value, since the f shell may be partly filled, and this calculation can't be relied on for which of its orbitals are filled.", "The gradients are those of the magnetic state, whose order, uneven filling of the orbitals or slight distortion can give a site a gradient or an asymmetry that the structure's symmetry forbids. Where it makes a site's atoms differ, the largest is given. Vzz runs from +2.80 to +3.23 at S1 and from +2.23 to +3.22 at S2. An NQR line leaves out the hyperfine field of that order, which would split it.", "The remaining notes are on the crystal's structure and ground state.", "The ground state's moments on plutonium are the spins alone, without the orbital moments that spin–orbit coupling brings. The real moments on plutonium, and their order, may be quite different, or they may vanish.", "The magnetic order is undecided, since an order that lay near or below parallel spins in rougher runs has no final run on this structure.", "A distortion to a lower symmetry strains the crystal by up to 0.6% and shifts atoms by up to 0.05 Å, which is averaged out in the structure that is given."]}, "run_times": {"this_property": ["r²SCAN single point with electric field gradients (48 atoms, 48 k-points, spin-polarised): 19 min on 16 vCPUs (Intel Xeon)."]}}